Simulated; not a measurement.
{"formula": "C18H12N2O2Pt", "space_group": "P2_1/c", "property": "refractive index and optical absorption", "method": {"name": "r²SCAN+rVV10 by independent particles, moved to HSE06's gap, without excitons, local fields, phonons or spin–orbit coupling", "program": "dft", "known_error": "In our tests on three crystals of molecules or rare-gas atoms the refractive index was 6 to 9% too high, partly because their relaxed cells are denser than the measured ones."}, "notes": ["If p, d or f levels of Pt form a band edge, spin–orbit coupling mixes them, which can brighten a weak or forbidden transition, though not one that parity forbids, and can shrink the spread between polarisations.", "The onsets rest on HSE06's gap, which is too narrow in such crystals, and leave out excitons, which lower a real edge and so take back much of that error, or reverse it. In our two tests, that gap lay 0.3 and 0.4 eV above the measured edge of absorption.", "Coordinates of k are in the reciprocal axes of the conventional cell."], "caution": "Some of these results are doubtful; see the notes after them.", "structure": {"cell": {"a": 11.287, "b": 4.601, "c": 14.837, "beta": 119.68}, "sites": [["N", "4e", 0.1156, 0.2176, 0.6101], ["H", "4e", 0.0365, 0.2351, 0.2077], ["H", "4e", 0.1945, 0.5963, 0.3358], ["H", "4e", 0.2935, 0.0972, 0.4009], ["H", "4e", 0.3669, 0.6525, 0.8029], ["H", "4e", 0.4583, 0.731, 0.518], ["H", "4e", 0.4648, 0.5854, 0.681], ["Pt", "2a", 0, 0, 0], ["C", "4e", 0.1117, 0.1515, 0.6956], ["C", "4e", 0.2014, 0.553, 0.2668], ["C", "4e", 0.2021, 0.1656, 0.4955], ["C", "4e", 0.2078, 0.0832, 0.5897], ["C", "4e", 0.2949, 0.0365, 0.4719], ["C", "4e", 0.2959, 0.6893, 0.2486], ["C", "4e", 0.3018, 0.6249, 0.1578], ["C", "4e", 0.3882, 0.6702, 0.0392], ["C", "4e", 0.3932, 0.7523, 0.1306], ["O", "4e", 0.1099, 0.1421, 0.9357]], "relaxed_in": "r²SCAN+rVV10", "starting_structure": "a measured one from the Crystallography Open Database"}, "values": {"refractive_index_at_long_wavelengths": 2.06, "electronic_permittivity": 4.24, "refractive_index_at_589_nm": 2.31, "refractive_index_at_589_nm_by_polarisation": {"at 42° from a": 2.27, "along b": 2.29, "at 12° from c": 2.36}, "birefringence_at_long_wavelengths": 0.24, "birefringence_at_589_nm": 0.082, "abbe_number": null, "onset_of_direct_absorption_at_1_per_μm_eV": 2.41, "onset_above_band_gap_eV": 0.15, "onset_of_direct_absorption_at_10_per_μm_eV": 2.41, "direct_absorption_at_589_nm_per_μm": 0, "efficiency_of_an_ideal_solar_cell_0.5_μm_thick_by_direct_absorption_percent": 10.2}, "ground_state": {"method": "r²SCAN+rVV10", "program": "dft", "energy_above_hull_meV_per_atom": 208, "magnetic_order": "none"}, "notes_on_the_results": {"notes": ["Every transition is moved up by 0.73 eV, which makes the least direct gap 2.41 eV, as in HSE06. The band gap in HSE06 is 2.26 eV, and without phonons nothing is absorbed between the two.", "The transition across r²SCAN+rVV10's least direct gap, at the zone-boundary point k = (0, 0.5, 0), is weak: its Kane energy 2|p|²/m is 0.40 eV, as a mean over polarisations. Several states lie at each end, and the Kane energy is summed over those at one end. The first transition at that point whose mean Kane energy is 1 eV or more lies 2.19 eV higher. But absorption is strong just above that gap, so the transition across the least direct gap doesn't describe the edge.", "Some polarisation reaches 1 per μm at 2.41 eV, but from 2.77 to 2.96 eV none does, and only at 3.45 eV do they all. The first polarisation lies along b and the last at 30° from a, 90° apart. In between, the strongest absorption falls back to 0.14 per μm, at 2.85 eV.", "Up to 9 eV, the mean ε₂, smoothed by 0.1 eV, has 7 peaks, of which the lowest in energy and the most prominent are 3.1 at 2.5 eV, 4.7 at 3.7 eV, 6.3 at 4.7 eV and 3.4 at 6.8 eV.", "The mean index doesn't rise from 656 nm to 486, where it is 2.22 and 2.18, so it has no Abbe number.", "Sunlight (AM1.5G) offers 9.5 mA/cm² above the band gap of 2.26 eV, of which a film 500 nm thick on a mirror, with no reflection at its front, absorbs 5.7 by direct transitions. With only the radiative loss of a perfect absorber with that gap, a film's efficiency would be 10.2%.", "A weaker band lies below the main absorption, and the onset at 1 per μm may be either's.", "The remaining notes are on the crystal's structure and ground state.", "In our tests on crystals of molecules, so narrow a gap in r²SCAN+rVV10 was typically 25 to 40% narrower than HSE06's."]}, "run_times": {"this_property": ["HSE06 single point with band energies (70 atoms, 18 k-points, bands at 6 k-points): 65 s on 32 vCPUs (Intel Xeon).", "r²SCAN+rVV10 single point with independent-particle optics (70 atoms, 30 k-points, 299 bands, k·p interpolation between the k-points): 40 s on 16 vCPUs (AMD EPYC).", "r²SCAN+rVV10 single point with independent-particle optics (70 atoms, 30 k-points, 1 k-point for the optics, 100 empty bands): 23 s on 16 vCPUs (AMD EPYC).", "Together these used 51 vCPU-minutes."]}}